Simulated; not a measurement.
{"formula": "CaNiP2O7", "space_group": "P-1", "property": "altermagnetism and spin splitting", "method": {"name": "r²SCAN+U (U = 2.4 eV on Ni)", "program": "dft", "known_error": "Its classing of a given order agreed with a second analysis for all 137 antiferromagnets in our tests, so it is as sure as the calculated order and structure."}, "notes": ["The remaining notes are on the crystal's structure and ground state.", "In our tests on oxides of divalent Mn or Ni, the gap in r²SCAN with a U was mostly too narrow, by up to 1.8 eV.", "r²SCAN+U can choose the wrong magnetic order, or give one to a crystal that really has none."], "structure": {"cell": {"a": 6.399, "b": 6.511, "c": 6.576, "alpha": 66.28, "beta": 87.59, "gamma": 82.68}, "sites": [["Ca", "2i", 0.1356, 0.234, 0.3148], ["Ni", "2i", 0.3533, 0.4004, 0.7215], ["P", "2i", 0.1412, 0.7315, 0.2483], ["P", "2i", 0.3738, 0.8605, 0.8285], ["O", "2i", 0.0303, 0.3925, 0.7902], ["O", "2i", 0.0643, 0.8832, 0.3635], ["O", "2i", 0.2227, 0.8952, 0.0176], ["O", "2i", 0.2715, 0.7057, 0.7534], ["O", "2i", 0.3277, 0.5511, 0.3658], ["O", "2i", 0.3778, 0.1012, 0.6561], ["O", "2i", 0.4113, 0.2462, 0.0608]], "relaxed_in": "r²SCAN+U (U = 2.4 eV on Ni)", "starting_structure": "a measured one from the Crystallography Open Database"}, "values": {"is_altermagnet": false, "largest_spin_moment_within_a_sphere_μB": 1.75}, "ground_state": {"method": "r²SCAN+U", "program": "dft", "energy_above_hull_meV_per_atom": 5, "magnetic_order": "antiferromagnetic"}, "notes_on_the_results": {"notes": ["In the calculated order, spins are parallel out to 4.86 Å, and opposed in all of the Ni–Ni pairs at 5.18 Å and in all at 5.21 Å. The real crystal's pattern can be another.", "It isn't an altermagnet, since a translation takes one spin's atoms to the other's, which makes the two spins' bands the same at every k-point. None of the orders that were searched is one."]}}